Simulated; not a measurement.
{"formula": "BaAuInGe2", "space_group": "I4mm", "property": "plasma frequency and Fermi velocity", "method": {"name": "r²SCAN", "program": "The DFT code and BoltzTraP2 26.3.1", "known_error": "In our tests on 28 metals, its plasma frequencies missed the measured ones by 13% in the median and were mostly too high, most of all in the magnets Fe and FeSn, at 1.7 and 2.6 times the measured."}, "notes": ["BoltzTraP2 interpolated the bands from 399 irreducible k-points. The sums over the Fermi surface are at 300 K, without spin–orbit coupling. The plasma frequency is Drude's, unscreened. All electrons are taken to have one mean free path λ, which isn't calculated. Correlations that make electrons heavier are left out."], "values": {"plasma_frequency_eV": 5.39, "rms_fermi_velocity_1e5_m_per_s": 9.49, "resistivity_times_mean_free_path_1e-16_ohm_m2": 16.7, "lowest_plasma_frequency_eV": 4.02, "highest_plasma_frequency_eV": 5.96, "resistivity_times_mean_free_path_along_best_axis_1e-16_ohm_m2": 14.2, "resistivity_times_mean_free_path_along_worst_axis_1e-16_ohm_m2": 26.2}, "structure": {"cell": {"a": 4.786, "c": 10.767}, "sites": [["Ba", "2a", 0, 0, 0], ["Au", "2a", 0, 0, 0.3595], ["In", "2a", 0, 0, 0.6172], ["Ge", "4b", 0, 0.5, 0.2557]], "relaxed_in": "r²SCAN", "starting_structure": "a calculated one from the Open Quantum Materials Database"}, "ground_state": {"method": "r²SCAN", "program": "dft", "energy_above_hull_meV_per_atom": 57, "magnetic_order": "none"}, "notes_on_the_results": {"notes": ["The plasma frequency is 5.96 eV in the ab plane and 4.02 along c, with a root mean square of 5.39. On their own k-mesh, these sums have 0.30 states per eV and atom at the Fermi level.", "The resistivity times λ is 14.2 × 10⁻¹⁶ Ω m² in the ab plane and 26.2 along c, with a harmonic mean of 16.7."]}, "run_times": {"this_property": ["r²SCAN single point with band energies, 4 runs (5 atoms, 400 k-points): from 19 s (bands at 66 k-points) to 36 s (bands at 320 k-points) on 4 vCPUs (AMD EPYC), summing to 1.9 min.", "r²SCAN single point with band energies (5 atoms, 400 k-points, bands at 399 k-points): 10 s on 16 vCPUs (AMD EPYC).", "BoltzTraP2, band interpolation and Boltzmann transport, 3 runs (5 atoms, 4 bands): from 10 s (66 irreducible k-points) to 12 s (153 irreducible k-points) on 4 vCPUs (AMD EPYC), summing to 33 s.", "Together these used 13 vCPU-minutes."]}}